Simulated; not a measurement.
{"formula": "TlPu2Cl6", "space_group": "C2/m", "property": "magnetic ground state among collinear orders", "method": {"name": "r²SCAN+U (U = 1 eV on Pu)", "program": "dft", "known_error": "Our tests don't give its error for the magnetic order of a compound of Np or Pu, and it can choose the wrong order, or give one to a crystal that really has none."}, "notes": ["The moments are spins alone, and a site's is that within a sphere whose radius is about 0.4 of its atom's shortest bond.", "The values with spin–orbit coupling rest on a further run, with no atom moved and the spins started along c. All the others leave it out. A small change in an actinide's spin doesn't show that the coupling matters little.", "The moments on plutonium are the spins alone, without the orbital moment, which opposes the spin and is usually as large or larger. The real moments on plutonium, and their order, may be quite different, or they may vanish. With five 5f electrons plutonium's real moment is about 1 μB at most, and with six it is zero, so a larger spin here doesn't mean a larger real moment.", "The ground state's two gaps alone don't show whether spin–orbit coupling has inverted the bands."], "caution": "Some of these results are doubtful; see the notes after them.", "structure": {"cell": {"a": 7.491, "b": 12.595, "c": 6.607, "beta": 90.45}, "sites": [["Tl", "2a", 0, 0, 0], ["Pu", "4h", 0, 0.3329, 0.5], ["Cl", "4i", 0.3549, 0, 0.7239], ["Cl", "8j", 0.1886, 0.1858, 0.2631]], "relaxed_in": "r²SCAN+U (U = 1 eV on Pu)", "starting_structure": "a calculated one from the Alexandria database"}, "values": {"magnetic_order": "ferromagnetic", "kind_of_order_is_decided_in_this_method": false, "net_moment_μB_per_formula_unit": 11.0, "magnetisation_T": 0.41, "site_moments_μB": {"Pu": 5.12}, "with_spin_orbit": {"sizes_of_spin_moments_μB": {"Pu": 4.95}, "net_spin_moment_μB_per_formula_unit": 10.71}, "without_it_on_the_same_k_points": {"sizes_of_spin_moments_μB": {"Pu": 5.12}, "net_spin_moment_μB_per_formula_unit": 11.0}, "list_of_orders": [{"order": "spins opposed in none of the Pu–Pu pairs at 4.21 Å, none at 4.29 Å and all at 6.61 Å", "energy_meV_per_magnetic_atom": -0.5}, {"order": "parallel spins", "energy_meV_per_magnetic_atom": 0}, {"order": "spins opposed in none of the Pu–Pu pairs at 4.21 Å, half at 4.29 Å and all at 6.61 Å", "energy_meV_per_magnetic_atom": 2.5}, {"order": "spins opposed in none of the Pu–Pu pairs at 4.21 Å, half at 4.29 Å and none at 6.61 Å", "energy_meV_per_magnetic_atom": 2.8}, {"order": "spins opposed in all of the Pu–Pu pairs at 4.21 Å, none at 4.29 Å and all at 6.61 Å", "energy_meV_per_magnetic_atom": 39}]}, "ground_state": {"method": "r²SCAN+U", "program": "dft", "energy_above_hull_meV_per_atom": 57}, "notes_on_the_results": {"notes": ["By their coarse meshes of k-points, the list's energies can be several meV off.", "The crystal's relaxation began in space group P-31m with 9 atoms in the primitive cell, and didn't keep that symmetry.", "The magnetic order is undecided, since the lowest states are too close to rank with confidence. One of them has opposed spins and no net moment, and the values are for another.", "This is the lowest state found from 12 collinear starts. The list's distances and energies, per Pu, are from rougher runs with fewer k-points, on the structure relaxed from parallel spins. With the full k-points, and relaxed only where that promised a gain, the best other state lies 0.2 meV per Pu higher. The list leaves out further states, from +5.9 up.", "The electrons with a U may settle in several states, and this is the lowest that a search found in this cell. The orbitals with a U have less symmetry than the starting structure, and the atoms were free to follow. An order of f orbitals can distort a crystal far more here than it really does."]}}